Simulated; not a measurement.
{"what": "The least recoil energy that knocks HfCl off a surface, as in sputtering and in the ion step of plasma atomic layer etching", "surface": "bare monoclinic HfO₂(-111), then modified (O replaced by 2 Cl: 1 in the cell, or 0.8 per nm²)", "kick": "It's given to the group HfCl, led by its Hf, with ligands that it shared with its neighbours, along the outward normal. All its atoms get the same velocity, whereas a real collision usually hits one. Of a recoil of the Hf alone, only 83% would be the motion of the group as a whole, so its threshold could be quite different.", "series": "Other records change the material, its ending, the modifier, its coverage, the kicked atoms or the angle.", "method": "Born–Oppenheimer molecular dynamics in plane-wave PAW DFT, with r²SCAN in VASP, a cutoff of 400 eV and no dipole correction. It has Γ alone, Gaussian smearing of 0.08 eV, whose free energy it follows, and the PAW files Cl, Hf_pv and O.", "search": "The kicked atoms are given one common velocity, and the rest start still, at 0 K. Velocity Verlet moves them on VASP's forces, with no thermostat and a time step that keeps each move under about 0.1 Å. As bonds stretch, the electrons are solved again from spin-polarised starts, and a lower state is taken. A trial near the threshold then goes back to about where that state became the lower. The energy that it still gains is added to the outward motion of the kicked atoms and their ligands. A trial ends once the leading atom has turned back, or has come clear, with whatever it carries, by 2.5 Å more than the covalent radii's sum and at least 4 Å, or by 0.8 Å less once it's over the whole slab and pulled by under 0.2 eV/Å. One that does neither in 1.6 ps or 700 steps, or that nears the slab's next image, counts as not leaving. One that is clear counts as leaving if it has energy to spare. That is its kinetic energy along the normal, less the binding that remains and the numerical drift of the total energy, of which a hot molecule, or one with atoms that weren't kicked, is charged only its rise's share. The binding comes from the slab and the fragment calculated apart, each neutral and as it stands. Kicks are tried until one that takes it off and one that doesn't lie within 6%. That assumes that a stronger kick never does less, which can fail where the atom runs into others or can take them with it. Where that seemed likely, a weaker kick was tried too.", "limits": "This is one site and one direction, and counts only the first flight. What leaves is taken to be neutral, and the electrons stay in their lowest state that was found. Their total spin is free to change, which a real flight may be too quick for, and would then cost more. There are no vibrations, which would spread the threshold, and no spin–orbit coupling, which would lower it for a heavy open-shell atom. It isn't the ion energy at which sputtering begins, since an ion passes on only part of its energy, and that has to be turned outwards.", "check_against_measurements": "Three thresholds in r²SCAN were checked against electron-beam damage. A threshold's largest part is the energy to free an atom, which was checked by 24 elements' cohesive energies, without zero-point or spin–orbit terms. In r²SCAN those are a mean of 0.36 eV (6%) off, and the differences between elements 0.51 eV (25%), of which 94% have the right sign. The three thresholds meet the marks that were set beforehand, and those differences miss theirs, of 20%. Neither check has a surface of this sort, so it's unchecked.", "slab": "Hf₃₆Cl₂O₇₁, over 131 Å². The slab was cut from the bulk crystal, with 3 trilayers, of which the lowest is held. Its back is bare and relaxed. The modified layer is the lowest, in r²SCAN+rVV10 in our DFT code, of those that learned potentials proposed after 5,985 trial structures. A plasma leaves a layer that is less ordered, and often thicker. Its lattice is r²SCAN+rVV10's, from our DFT code. Its free atoms were relaxed in r²SCAN in VASP, to a largest force of 0.03 eV/Å.", "threshold_in_r²SCAN": {"eV": 19.3, "between_eV": [18.73, 19.76], "found": "where the spare energy vanishes, by interpolation", "the_Hf_leaves_just_above_it_as": "HfClO₂"}, "doubts": ["Some of these results are doubtful; see the notes after them."], "the_kicked_atoms": {"about": "In r²SCAN, before the kick. Bonds are judged by distance, up to 1.25 times the covalent radii's sum, but none is counted between a compound's cations, and only one for an H on a non-metal. Bader's charges scatter by about 0.1 e between like atoms.", "kicked_mass_Da": 213.9, "depth_of_the_Hf_under_the_highest_atom_Å": 2.45, "bonds_to_the_rest_Å": {"Hf–O": [2.04, 2.05, 2.15, 2.15, 2.17, 2.2], "Cl–Hf": [2.56]}, "bonds_within_the_group_Å": {"Hf–Cl": [2.67]}, "in_the_way": "Going straight, a kicked Hf would pass 1.75 Å from O 103. They're 2.05 Å apart at rest, and their covalent radii sum to 2.41. That atom is carried off too.", "Bader_charges_e": {"the_kicked_Hf": 2.59, "the_whole_group": 1.9, "mean_of_the_atoms_that_hold_it": {"Hf": 2.61, "O": -1.32}}, "the_slab's_gap_on_these_k_points_eV": 4.55}, "frozen_removal_energy": {"about": "The energy to take the kicked atoms far away with every atom frozen, theirs and the slab's, as single points on the r²SCAN structure. The slab and the free atoms are each neutral, and each the lowest that a few starting spins led to. The other methods start from r²SCAN's electronic states, and only rVV10 has long-range dispersion. Nothing relaxes, so it's more than a desorption energy.", "eV": {"r²SCAN": 21.7, "r²SCAN+rVV10": 22.2, "PBEsol": 21.51, "RPBE": 18.88, "HSE06": 21.67}, "the_methods": "agree that it costs energy", "spread_eV": 3.32, "spread_%_of_r²SCAN's": 15.3, "moments_in_r²SCAN_μB": {"free HfCl": 1, "the slab that is left": 3.0}}, "trials_in_r²SCAN": [{"kick_eV": 18.73, "outcome": "HfClO₂ comes clear, but would fall back", "after_fs": 313, "steps_calculated": 113, "highest_rise_of_the_group's_centre_Å": 6.31, "binding_that_remains_eV": 1.87, "spare_eV": -0.67, "drift_of_the_total_energy_%_of_the_kick": 3.1}, {"kick_eV": 19.76, "outcome": "HfClO₂ leaves", "after_fs": 291, "steps_calculated": 107, "highest_rise_of_the_group's_centre_Å": 6.56, "kinetic_energy_along_the_normal_eV": 2.54, "binding_that_remains_eV": 1.63, "spare_eV": 0.51, "drift_of_the_total_energy_%_of_the_kick": 2.9}, {"kick_eV": 30.68, "outcome": "HfClO₂ leaves", "after_fs": 156, "steps_calculated": 78, "highest_rise_of_the_group's_centre_Å": 6.13, "kinetic_energy_along_the_normal_eV": 13.72, "binding_that_remains_eV": 1.86, "spare_eV": 11.46, "drift_of_the_total_energy_%_of_the_kick": 1.5}], "the_slowest_flight_that_left": {"about": "In r²SCAN, after the kick of 19.76 eV. The rise, the kinetic energy and the pull are along the normal, for the centre of mass of the kicked atoms with any ligands that hung on them, less any that have broken away. Their moment is that within the PAW spheres, which hold only part of it.", "columns": ["fs", "rise_Å", "kinetic_energy_eV", "the_cell's_potential_energy_eV", "pull_back_eV_per_Å", "moment_μB"], "rows": [[13.88, 0.57, 17.39, 2.12, 6.27, 0.0], [25.47, 1.01, 14.65, 3.98, 6.02, 0.0], [40.42, 1.53, 11.74, 5.65, 5.14, 0.0], [56.65, 2.03, 9.63, 7.66, 3.3, 0.0], [73.54, 2.51, 8.19, 9.38, 2.88, 0.0], [93.47, 3.02, 6.94, 10.5, 1.56, 0.0], [115.48, 3.56, 5.99, 11.11, 3.24, 0.0], [136.21, 4.01, 4.6, 12.03, 1.54, 0.0], [161.86, 4.5, 3.48, 11.93, 3.33, 0.0], [194.52, 5.04, 2.75, 13.92, 1.25, 0.0], [226.91, 5.55, 2.96, 14.08, -0.6, 0.0], [256.91, 6.04, 3.14, 13.36, -0.8, 0.0], [288.62, 6.53, 1.93, 14.23, 1.42, 0.0]], "hardest_pull_eV_per_Å": 6.37, "at_a_rise_of_Å": 0.66, "as_HfClO₂_comes_clear": {"angle_from_the_normal_deg": 18, "kinetic_energy_of_its_sideways_motion_eV": 0.28, "kinetic_energy_of_its_rotation_and_vibration_eV": 0.97, "kinetic_energy_of_the_slab_eV": 2.28, "largest_move_of_an_atom_of_the_slab_Å": 1.38}}, "tests_of_the_method": {"The frozen removal energy in r²SCAN on a shifted 2×2 mesh": {"eV": 21.7, "difference_eV": 0.0, "difference_%": 0.0}, "The whole search in PBEsol, on the slab relaxed in it at the same lattice": {"eV": 18.35, "difference_eV": -0.96, "difference_%": -5.0, "between_eV": [18.34, 18.86]}, "The whole search in RPBE, on the slab relaxed in it at the same lattice": {"eV": 16.26, "difference_eV": -3.05, "difference_%": -15.8, "between_eV": [16.12, 17.01]}}, "structure": {"about": "In Å, with atoms counted from 0.", "cell": [[11.87, 0.0, 0.0], [-4.945, 11.033, 0.0], [0.0, 0.0, 23.6]], "symbols": ["O", "O", "O", "O", "O", "O", "O", "O", "O", "Hf", "Hf", "Hf", "O", "O", "O", "Hf", "Hf", "Hf", "Hf", "Hf", "Hf", "O", "O", "O", "Hf", "Hf", "Hf", "O", "O", "O", "O", "O", "O", "O", "O", "O", "O", "O", "O", "O", "O", "O", "O", "O", "O", "Hf", "Hf", "Hf", "O", "O", "O", "Hf", "Hf", "Hf", "Hf", "Hf", "Hf", "O", "O", "O", "Hf", "Hf", "Hf", "O", "O", "O", "O", "O", "O", "O", "O", "O", "O", "O", "O", "O", "O", "O", "O", "O", "O", "Hf", "Hf", "Hf", "O", "O", "O", "Hf", "Hf", "Hf", "Hf", "Hf", "Hf", "O", "O", "O", "Hf", "Hf", "Hf", "O", "O", "O", "O", "O", "O", "O", "O", "Cl", "Cl"], "positions": [[-3.286, 10.529, 2.0], [2.319, 6.852, 2.0], [7.924, 3.174, 2.0], [4.985, 4.093, 2.448], [10.59, 0.416, 2.448], [-0.62, 7.771, 2.448], [4.385, 0.5, 2.553], [5.045, 7.855, 2.553], [-1.22, 4.177, 2.553], [-1.768, 9.662, 2.904], [3.837, 5.984, 2.904], [9.442, 2.306, 2.904], [2.559, 4.306, 2.949], [8.164, 0.628, 2.949], [-3.046, 7.983, 2.949], [3.79, 2.556, 3.16], [4.451, 9.911, 3.16], [-1.815, 6.234, 3.16], [0.645, 3.773, 3.445], [6.25, 0.095, 3.445], [6.91, 7.45, 3.445], [1.771, 1.988, 3.136], [2.431, 9.343, 3.136], [8.036, 5.665, 3.136], [0.579, 0.316, 3.425], [1.239, 7.671, 3.425], [6.844, 3.994, 3.425], [5.826, 2.098, 3.943], [6.486, 9.454, 3.943], [0.221, 5.776, 3.943], [0.09, 9.564, 4.154], [5.695, 5.886, 4.154], [-0.571, 2.208, 4.154], [-2.697, 10.416, 4.492], [2.908, 6.738, 4.492], [8.513, 3.06, 4.492], [3.739, 2.881, 5.124], [4.397, 10.252, 5.117], [-1.87, 6.584, 5.127], [1.032, 3.862, 5.487], [6.632, 0.174, 5.496], [7.3, 7.532, 5.494], [0.218, 0.264, 5.729], [0.891, 7.635, 5.729], [6.498, 3.948, 5.727], [5.488, 2.026, 6.022], [6.162, 9.375, 6.032], [-0.129, 5.713, 6.017], [4.225, 0.427, 6.246], [4.881, 7.779, 6.175], [-1.389, 4.113, 6.176], [0.354, 9.613, 6.307], [5.982, 5.92, 6.265], [-0.278, 2.246, 6.27], [-2.692, 10.883, 6.495], [2.947, 7.197, 6.455], [8.549, 3.554, 6.492], [-1.561, 9.035, 6.571], [4.037, 5.351, 6.559], [9.657, 1.674, 6.591], [2.762, 3.753, 6.725], [8.388, 0.097, 6.706], [-2.847, 7.456, 6.758], [1.77, 1.837, 7.018], [2.42, 9.184, 7.041], [8.037, 5.525, 7.038], [1.622, 5.611, 7.253], [7.229, 1.927, 7.254], [-3.977, 9.283, 7.268], [4.534, 2.917, 7.608], [5.112, 10.183, 7.597], [-1.09, 6.571, 7.619], [0.442, 10.055, 8.388], [6.014, 6.398, 8.27], [-0.223, 2.812, 8.249], [-2.35, 10.928, 8.607], [3.24, 7.269, 8.568], [8.823, 3.571, 8.598], [2.434, 3.702, 8.797], [8.029, -0.006, 8.801], [-3.198, 7.379, 8.843], [1.379, 1.795, 9.34], [2.193, 9.051, 9.171], [7.702, 5.472, 9.33], [0.143, 0.168, 9.25], [0.948, 7.492, 9.619], [6.507, 3.785, 9.633], [2.022, 5.682, 9.299], [7.6, 1.996, 9.301], [-3.577, 9.392, 9.431], [4.494, 3.254, 9.562], [5.139, 10.607, 9.546], [-1.098, 6.904, 9.573], [5.69, 1.436, 9.787], [6.37, 8.878, 9.847], [0.137, 5.16, 9.835], [-0.696, 10.888, 9.851], [5.122, 7.165, 9.859], [-1.189, 3.499, 9.832], [-1.524, 8.871, 9.982], [3.892, 5.311, 10.173], [9.475, 1.603, 10.163], [3.298, 1.759, 10.209], [3.94, 9.024, 10.251], [-2.313, 5.361, 10.279], [0.286, 2.579, 10.746], [6.621, 6.296, 10.752], [1.109, 9.977, 11.422], [-3.047, 10.582, 11.623]], "held_atoms": [0, 1, 2, 3, 4, 5, 6, 7, 8, 9, 10, 11, 12, 13, 14, 15, 16, 17, 18, 19, 20, 21, 22, 23, 24, 25, 26, 27, 28, 29, 30, 31, 32, 33, 34, 35], "kicked_atoms": [82, 107], "direction_of_the_kick": [0, 0, 1], "moves_of_over_0.2_Å_by_the_end_of_the_trial_at_19.76_eV": {"O 58": [0.02, 0.06, 0.2], "O 64": [-0.02, 0.02, -0.27], "O 71": [0.05, 0.2, 0.09], "O 73": [0.14, -0.25, 0.09], "O 75": [-0.17, -0.08, 0.1], "O 76": [0.17, -0.02, 0.2], "Hf 82": [0.2, -0.59, 6.59], "Hf 83": [0.23, -0.12, 0.01], "O 85": [0.0, 0.87, 5.07], "Hf 87": [0.21, 0.08, -0.02], "Hf 89": [-0.16, 0.09, 0.08], "O 94": [-0.68, -0.09, -0.12], "O 95": [0.52, 1.25, 0.28], "Hf 96": [-0.04, -0.1, -0.23], "Hf 97": [0.09, -0.35, 0.1], "Hf 98": [-0.18, -0.31, 0.11], "O 99": [0.09, 0.13, 0.18], "O 100": [0.11, -0.23, 0.11], "O 103": [-0.45, -1.02, 4.19], "O 104": [0.34, -0.12, -0.12], "O 105": [0.13, 0.22, -0.04], "O 106": [0.3, -0.04, 0.0], "Cl 107": [2.29, -0.93, 6.43], "Cl 108": [-0.79, -0.73, 0.18]}}, "notes_on_the_results": {"doubts": ["At 19.76 eV, HfClO₂ came clear with no moment, though it has an odd number of electrons when neutral. So it's probably an ion there, and the binding that remains, 1.63 eV (8% of the kick), includes the cost of making it neutral. As an ion, it may leave after a weaker kick."]}, "run_times": ["r²SCAN relaxation in VASP (109 atoms): 492 s on 32 vCPUs (Intel Xeon).", "single point in VASP (r²SCAN), 7 runs (105 to 109 atoms): 131 to 1,009 s each on 32 vCPUs (AMD EPYC, Intel Xeon).", "single points of a free atom or molecule in VASP, in several spin states (r²SCAN), 4 runs (2 to 4 atoms): 115 to 321 s each on 16 vCPUs (AMD EPYC, Intel Xeon).", "a leg of a r²SCAN trajectory in VASP, 7 runs (109 atoms): 311 to 4,721 s each on 32 vCPUs (AMD EPYC, Intel Xeon).", "PBEsol relaxation in VASP (109 atoms): 224 s on 32 vCPUs (AMD EPYC).", "a leg of a PBEsol trajectory in VASP, 4 runs (109 atoms): 3,283 to 4,528 s each on 32 vCPUs (AMD EPYC, Intel Xeon).", "single point in VASP (PBEsol), 3 runs (105 atoms): 267 to 386 s each on 32 vCPUs (AMD EPYC, Intel Xeon).", "single points of a free atom or molecule in VASP, in several spin states (PBEsol), 3 runs (4 atoms): 113 to 203 s each on 16 vCPUs (AMD EPYC, Intel Xeon).", "RPBE relaxation in VASP (109 atoms): 957 s on 32 vCPUs (AMD EPYC).", "a leg of a RPBE trajectory in VASP, 5 runs (109 atoms): 1,220 to 4,658 s each on 32 vCPUs (AMD EPYC).", "single point in VASP (RPBE), 3 runs (105 atoms): 179 to 377 s each on 32 vCPUs (AMD EPYC, Intel Xeon).", "single points of a free atom or molecule in VASP, in several spin states (RPBE), 3 runs (4 atoms): 67 to 75 s each on 16 vCPUs (AMD EPYC).", "single points in VASP (r²SCAN, r²SCAN+rVV10, PBEsol, RPBE), 2 runs (107 to 109 atoms): 208 to 524 s each on 32 vCPUs (AMD EPYC).", "single points of a free atom or molecule in VASP, in several spin states (r²SCAN, r²SCAN+rVV10, PBEsol, RPBE) (2 atoms): 147 s on 16 vCPUs (Intel Xeon).", "r²SCAN single point in VASP, with Bader's charges by critic2 (109 atoms): 125 s on 32 vCPUs (AMD EPYC).", "single points in VASP (r²SCAN, HSE06), 2 runs (107 to 109 atoms): 933 to 2,239 s each on 32 vCPUs (AMD EPYC).", "single points of a free atom or molecule in VASP, in several spin states (r²SCAN, HSE06) (2 atoms): 136 s on 16 vCPUs (Intel Xeon)."]}